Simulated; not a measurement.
{"formula": "LaRu2GeP", "space_group": "I4mm", "property": "surface energy and work function", "of": {"face": "(1 0 1)", "terminations": ["La, with Ru at 0.93 Å beneath it as cut", "Ru, with P at 0.39 Å beneath it as cut"]}, "method": {"name": "r²SCAN on a slab", "program": "dft", "known_error": "In our r²SCAN tests, work functions were 0.2 eV too low on average and up to 0.7 (37 faces of 16 crystals), and five elements' mean surface energies within 21% of measurement; compounds' are untested."}, "notes": ["The surface stress is rough: in our test on one face of a metal, it went from 0.8 to 1.9 N/m with the mesh and the thickness.", "The cut breaks 17.3 La–Ru (3.23 to 3.40 Å), 8.6 La–Ge (3.27 Å), 8.6 La–P (3.28 Å), 8.6 Ru–Ru (2.95 Å), 4.3 Ru–Ge (2.45 Å) and 4.3 Ru–P (2.33 Å) bonds per nm², for the two new faces together.", "The slab's two sides differ, so its energy and stress are their means, and any pair of numbers is in the order of the terminations.", "The slab is bare and stoichiometric. A learned potential (PET-OMat) chose its cut and starting positions, from which r²SCAN relaxed it, with its middle held. A reconstruction may have been missed, and no other thickness was tried."], "values": {"mean_surface_energy_J_per_m2": 1.86, "work_function_eV": [2.45, 4.64], "mean_tensile_surface_stress_averaged_over_directions_N_per_m": 0.8, "outer_atoms_move_out_from_slab_middle_A": [{"La": -0.14}, {"Ru": -0.21}]}, "structure": {"cell": {"a": 4.176, "c": 10.287}, "sites": [["La", "2a", 0, 0, 0], ["Ru", "4b", 0, 0.5, 0.2394], ["Ge", "2a", 0, 0, 0.3641], ["P", "2a", 0, 0, 0.6397]], "relaxed_in": "r²SCAN", "starting_structure": "a calculated one from the Open Quantum Materials Database", "slab": {"atoms": 20, "thickness_A": 15.5, "surface_cell": {"a": 4.18, "b": 5.93, "gamma": 110.6}}}, "ground_state": {"method": "r²SCAN", "program": "dft", "energy_above_hull_meV_per_atom": 0, "magnetic_order": "none"}, "notes_on_the_results": {"notes": ["Another cut of this face gives 1.76 J/m², as the mean of its two sides."]}, "run_times": {"this_property": ["The learned potential PET-OMat, first guess at the structure, which DFT may not use (5 atoms): 9 s on 4 vCPUs (AMD EPYC).", "The learned potential PET-OMat, screening and relaxations of candidate slabs, 3 runs (at most 112 atoms): from 34 s (1 face) to 2.9 min (12 faces) on 16 vCPUs, summing to 4.0 min.", "r²SCAN relaxation in a fixed cell, 5 runs (cell with vacuum): from 21 s (15 atoms, 81 k-points, 4 steps) to 2.1 min (30 atoms, 45 k-points, 5 steps) on 16 vCPUs (Intel Xeon), summing to 6.2 min.", "r²SCAN single point, 4 runs: from 31 s (5 atoms, 13×13×13 k-mesh) to 2.6 min (5 atoms, 2,275 k-points) on 4 vCPUs (Intel Xeon), summing to 5.7 min.", "r²SCAN single point, 5 runs: from 30 s (20 atoms, 169 k-points, cell with vacuum) to 1.8 min (30 atoms, 91 k-points, cell with vacuum) on 16 vCPUs, summing to 4.8 min.", "Together these used 4.4 vCPU-hours.", "These runs were for 5 cuts of its faces together."]}}